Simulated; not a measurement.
{"formula": "Sr3RhPd", "space_group": "P2_1/c", "property": "relaxed structure and formation energy", "method": {"name": "r²SCAN", "program": "dft", "known_error": "On alloys and other crystals with few anions or none in our tests, it missed measured formation enthalpies by 0.05 eV per atom and volumes by 1.5% on average. Its competing phases and elements may have used any of our builds. Put on one zero, their energies agreed within 0.13 meV per atom in nine of ten, but about one magnetic run in fifty ended in another state."}, "notes": ["A learned potential took the relaxation's first steps, and DFT finished it. No distortion of lower symmetry was looked for, except any that an order of spins or orbitals brings, so the crystal may be unstable against one.", "The hull is built from a list of measured and predicted phases of these elements, in the same method. Most of those were relaxed by a learned potential and then loosely by DFT, which in a few left the potential's cell as it was.", "In our tests the cohesive energies of 22 transition metals missed by 0.4 eV per atom on average, and a compound carries its elements' errors in proportion.", "The states at the Fermi level are averaged over about 0.1 eV.", "A label such as Sr1 counts that element's sites, in the structure's order.", "The formation energy is relative to fcc Sr (ferromagnetic in r²SCAN, unlike the real metal; the moments lower that metal by about 8 meV per Sr atom), fcc Rh and fcc Pd (ferromagnetic in r²SCAN, unlike the real metal; the moments lower that metal by about 10 meV per Pd atom).", "Our list of phases has no other structure of this formula, so none was compared."], "caution": "Some of these results are doubtful; see the notes after them.", "values": {"formation_energy_eV_per_atom": -0.334, "energy_above_hull_meV_per_atom": 45, "cohesive_energy_eV_per_atom": 3.32, "band_gap_eV": 0.0, "states_at_fermi_level_per_eV_per_atom": 0.46, "unenhanced_sommerfeld_coefficient_mJ_per_K2_per_mol_of_atoms": 1.09, "density_g_per_cm3": 5.01, "volume_Å3_per_atom": 31.32, "magnetic_order": "ferromagnetic", "kind_of_order_is_decided_in_this_method": false, "net_moment_μB_per_formula_unit": 0.13, "dimensions_of_bonding": 3, "is_polar": false, "nearest_neighbours_Å": {"Rh–Rh": 2.59, "Pd–Pd": 2.82, "Sr–Rh": 3.02, "Sr–Pd": 3.13}, "neighbours": {"Sr1": "4 Rh (1 at 3.02, 2 at 3.03 and 1 at 3.58 Å), 1 Pd at 3.26 Å and 9 Sr at 3.69 to 4.15 Å", "Sr2": "3 Pd (1 at 3.13, 1 at 3.16 and 1 at 3.19 Å), 2 Rh at 3.14 and 3.18 Å and 3 Sr (1 at 3.79, 1 at 3.80 and 1 at 3.89 Å)", "Sr3": "1 Rh at 3.05 Å and 3 Pd (1 at 3.14, 1 at 3.15 and 1 at 3.33 Å)", "Rh": "1 Rh at 2.59 Å and 7 Sr (6 at 3.02 to 3.18 and 1 at 3.58 Å)", "Pd": "1 Pd at 2.82 Å and 7 Sr at 3.13 to 3.33 Å"}, "lowest_mixture_of_other_formulas": [{"formula": "Sr3Pd2", "space_group": "R-3", "share_of_atoms": 0.5, "formation_energy_eV_per_atom": -0.538, "structure_is_by_analogy": true}, {"formula": "Sr5Rh2", "space_group": "C2/c", "share_of_atoms": 0.35, "formation_energy_eV_per_atom": -0.195, "structure_is_from": "Alexandria"}, {"formula": "SrRh2", "space_group": "Fd-3m", "share_of_atoms": 0.15, "formation_energy_eV_per_atom": -0.278, "structure_is_from": "the Materials Project"}], "energy_above_that_mixture_meV_per_atom": 45}, "structure": {"cell": {"a": 9.572, "b": 7.755, "c": 8.943, "beta": 109.33}, "sites": [["Sr", "4e", 0.0501, 0.019, 0.217], ["Sr", "4e", 0.2875, 0.6605, 0.1133], ["Sr", "4e", 0.3423, 0.1964, 1.0075], ["Rh", "4e", 0.0585, 0.1513, 0.5373], ["Pd", "4e", 0.409, 0.5279, 0.8419]], "relaxed_in": "r²SCAN", "before_relaxation": {"source": "a calculated one from the Alexandria database", "space_group": "P2_1/c", "cell": {"a": 9.59, "b": 7.796, "c": 8.919, "beta": 109.25}, "sites": [["Sr", "4e", 0.0496, 0.0153, 0.2155], ["Sr", "4e", 0.2864, 0.6583, 0.1116], ["Sr", "4e", 0.343, 0.1932, 0.9989], ["Rh", "4e", 0.0634, 0.1545, 0.5378], ["Pd", "4e", 0.4097, 0.5297, 0.8373]]}}, "notes_on_the_results": {"notes": ["The magnetic order is undecided, since the lowest states are too close to rank with confidence. DFT often gives a metal weak moments that the real one lacks, so this one's may not be real."]}, "run_times": {"relaxation_and_ground_state": ["The learned potential PET-MAD, first guess at the structure, which DFT may not use (20 atoms): 13 s on 4 vCPUs (Intel Xeon).", "r²SCAN single point, 13 runs: from 5 s (20 atoms, 60 k-points, light settings) to 92 s (40 atoms, 32 k-points, spin-polarised, light settings) on 16 vCPUs, summing to 8.3 min.", "r²SCAN relaxation, 2 runs (20 atoms, 72 k-points, 5 steps): 17 s and 1.9 min (spin-polarised) on 16 vCPUs.", "r²SCAN single point with band energies (20 atoms, 150 k-points, bands at 128 k-points, spin-polarised): 2.2 min on 16 vCPUs (AMD EPYC).", "Together these used 3.4 vCPU-hours."]}}